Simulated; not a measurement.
{"formula": "Ca5Cu3", "space_group": "I4/mcm", "property": "optical response and colour of a metal", "method": {"name": "r²SCAN", "program": "dft", "known_error": "In our tests on 21 metals, its reflectance near 633 nm missed the measured one by 4 percentage points in the median, but by 19 to 28 in copper, TiN and AuAl₂, and in an earlier test by 38 in VN."}, "notes": ["The spectrum is that of independent particles, without local fields or spin–orbit coupling. The free electrons' damping isn't calculated, but taken as 0.1 eV. The transitions between bands are smeared by 0.1 eV, and their lifetimes, which would smooth peaks and dips, are left out.", "A reflectance is a flat surface's at normal incidence, and the colour is that of its mirror reflection in daylight. They and ε are means over polarisations. The film is free-standing and has that mean ε, and the sunlight is AM1.5G. The sphere is far smaller than the wavelength, and a value for a range is a mean over photon energy.", "r²SCAN puts the filled d bands of Cu too high, so any transitions from them begin too low, in a true metal by some tenths of an eV.", "The lowest plasmon is taken as the first energy at which ε₁ rises through zero with an ε₂ under 2, or under 5 if that zero is sharp. The strongest peak of energy loss can lie far higher. Over 8 eV ε₁ often grazes zero, so the plasmon can be many eV wide, and another zero could have counted. Its energy hasn't been tested against measurement."], "values": {"unscreened_plasma_energy_of_free_electrons_eV": 3.2, "least_unscreened_plasma_energy_over_polarisations_eV": 3.02, "polarisation_of_plasmon_and_onset": "none, as they are those of the mean ε", "lowest_plasmon_eV": 9.6, "interband_onset_eV": null, "reflectance_percent": {"450 nm": 58, "550 nm": 68, "633 nm": 72, "650 nm": 73}, "permittivity_at_633_nm": {"ε1": -11, "ε2": 7.9}, "interband_ε2": {"0.5 eV": 67, "0.75 eV": 57, "1 eV": 38, "1.25 eV": 22, "1.5 eV": 14, "2 eV": 7.3, "3 eV": 3.9, "5 eV": 2.7}, "plasmonic_quality_−ε1/ε2_at_633_nm": 1.3, "colour_CIELAB": {"L*": 86, "a*": -1, "b*": 9, "C*": 9}, "sunlight_absorbed_by_an_opaque_piece_percent": 29, "daylight_through_a_10_nm_film_percent": 48, "width_of_hyperbolic_range_eV": 0.0, "absorption_of_a_small_sphere_in_water_um2_per_um3": {"400 to 700 nm": 46, "700 to 1350 nm": 4.7}, "mean_interband_ε2_from_800_to_2500_nm": 38}, "structure": {"cell": {"a": 7.644, "c": 14.771}, "sites": [["Ca", "4c", 0, 0, 0], ["Ca", "16l", 0.1729, 0.6729, 0.1434], ["Cu", "4a", 0, 0, 0.25], ["Cu", "8h", 0.3886, 0.8886, 0]], "relaxed_in": "r²SCAN", "starting_structure": "a guess, made by putting other elements into another crystal's structure, and relaxing or resizing it with learned potentials"}, "ground_state": {"method": "r²SCAN", "program": "dft", "energy_above_hull_meV_per_atom": 31, "magnetic_order": "none"}, "notes_on_the_results": {"notes": ["The free electrons' plasma energy is 3.20 eV (3.3 across c and 3.0 along c). With the transitions between bands, the lowest plasmon lies at 9.60 eV, where the mean ε₁ rises through zero and ε₂, with the free electrons' part, is 0.70.", "The mean ε₂ of the transitions between bands is already over 1 at 0.3 eV, the lowest energy that is looked at, so no onset is given. A clear window, in which it stays under 1 just above the plasmon, is looked for only where the plasmon lies under 5 eV.", "Between 0.5 and 5 eV, a small sphere of it in water absorbs with its most prominent peak at 4.32 eV, where its cross-section for each volume is 108 μm² per μm³ and ε is −1.7 + 2.7i for the polarisation that absorbs most. The sphere's plasmon needs ε₁ near −3.5 and a small ε₂."]}, "run_times": {"this_property": ["r²SCAN single point with independent-particle optics (16 atoms, 147 k-points, 277 bands, k·p interpolation between the k-points): 3.7 min on 4 vCPUs (AMD EPYC)."]}}